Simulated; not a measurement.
{"formula": "Tm2Cu2In", "space_group": "P4/mbm", "property": "electric field gradients and quadrupole couplings", "method": {"name": "r²SCAN", "program": "our DFT code", "known_error": "In our tests on 74 crystals, 83 quadrupole couplings of various elements lay typically 10% from the measured ones, and within 25% four times in five, though small ones can be far off."}, "notes": ["The gradients are for atoms at rest. Vzz is the tensor's principal value of largest size. A coupling is the size of eQVzz/h, for the isotope's tabulated quadrupole moment Q (Stone, IAEA, INDC(NDS)-0833, 2021).", "Spin–orbit coupling is left out, which can move the gradients at and beside In. In our tests it moved some heavy elements' by next to nothing, and Bi's in Bi₂Se₃ by over half.", "In our tests on five metals of lanthanides with 4f in the core, each relaxed in both codes, our DFT code's and VASP's gradients at atoms other than the lanthanide and Pt differed by up to a quarter, and small ones and their asymmetries by more.", "Any hyperfine field from the 4f moments of Tm is left out.", "The remaining notes are on the crystal's structure and ground state.", "Tm is calculated as trivalent, with its 4f electrons held in the core, so their moment and levels are left out. Its PAW file is pslibrary's, regenerated with an added f projector that was set by agreement with VASP."], "caution": "Some of these results are doubtful; see the notes after them.", "structure": {"cell": {"a": 7.397, "c": 3.656}, "sites": [["Tm", "4g", 0.1709, 0.6709, 0], ["Cu", "4h", 0.3791, 0.8791, 0.5], ["In", "2b", 0, 0, 0.5]], "relaxed_in": "r²SCAN", "starting_structure": "a calculated one from the Materials Project"}, "values": {"sites": {"Tm": {"Vzz_1e21_V_per_m2": null}, "Cu": {"Vzz_1e21_V_per_m2": 4.02, "asymmetry": 0.93, "Vzz_axis": "along c", "isotope": "63Cu", "quadrupole_coupling_size_MHz": 21.4, "highest_NQR_line_MHz": 12.1}, "In": {"Vzz_1e21_V_per_m2": 9.92, "asymmetry": 0.0, "isotope": "115In", "quadrupole_coupling_size_MHz": 185, "highest_NQR_line_MHz": 30.9}}}, "ground_state": {"method": "r²SCAN", "program": "our DFT code", "energy_above_hull_meV_per_atom": 0, "magnetic_order_without_4f_moments": "none"}, "notes_on_the_results": {"notes": ["In 10²¹ V/m², Vzz comes out as +8.95 (asymmetry 0.79) at Tm. That isn't given as a value, since the 4f electrons are frozen as a round shell, which leaves out their own gradient.", "By Löwdin's projections, Cu's d orbitals hold 9.68 electrons, and dxy + dx²−y² − (dxz + dyz)/2 − dz² is +0.01, with z along the axis of Vzz. These counts move charge from anions to cations, so they compare only between sites with like neighbours, and to about 0.03 electron. A positive imbalance makes Vzz more positive, but uneven p orbitals, which aren't counted, often outweigh it.", "At In, a coarser mesh of k-points may change the gradient by up to a quarter, or by 0.04 × 10²¹ V/m² where it is small.", "Where the asymmetry is near 1, Vzz's sign and axis say little."]}, "run_times": {"this_property": ["Our DFT code, r²SCAN single point with electric field gradients (10 atoms, 1,920 k-points): 21 s on 16 vCPUs (AMD EPYC).", "Our DFT code, r²SCAN single point with electric field gradients (10 atoms, 864 k-points): 33 s on 4 vCPUs (AMD EPYC).", "Our DFT code, r²SCAN single point (10 atoms, 448 k-points): 36 s on 4 vCPUs (AMD EPYC).", "Together these used 10 vCPU-minutes."]}}